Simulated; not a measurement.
{"formula": "NaBa3SbO6", "space_group": "R-3c", "property": "orbital make-up of the electronic states", "method": {"name": "r²SCAN, with Löwdin's projections of the states", "program": "our DFT code", "known_error": "In our tests on 61 crystals, our DFT code and VASP agreed within 0.05 eV on a centre and 1 point on a share nine times in ten, but another choice of orbitals often changes a share by 10 to 60% of itself, and typically moves a centre by 0.1 eV, or by 0.3 for an early metal's d and 0.7 for a metal's p."}, "notes": ["Our DFT code projects the states on free atoms' orbitals, made orthogonal by Löwdin's method, and our own script averages over energy, so counts and shares are approximate.", "A shell's centre is the mean energy of the middle 80% of its filled states, over all its element's atoms, and its marks are the means around their 10% and 90% points. Its count includes its share of the bonds, so a formally empty shell has one too.", "What a shell has below the lowest energy that is counted, as in the 2s bands of N, O and F, is left out, so its count can be short.", "Energies are from the valence-band top, and states are counted down to −12 eV, or −17 for Ba 5p and Sb 5s. A shell may have gaps between its marks, so its centre is a mean and needn't be a level. Weight in a distant band can pull a mark far out, and the centre too.", "The shares of the highest filled and the lowest empty state are means over any states that are degenerate with them. Those within 0.3 eV can differ, since a flatter band nearby can outweigh that state.", "The empty d shell of Ba is projected on for the shares, and not for the counts.", "The d shell of Ba is wide enough to take in part of the neighbours' states, so its weight in the filled states can be too high.", "These states are calculated without spin–orbit coupling, which would split Ba 5p and Sb 5p.", "The remaining notes are on the crystal's structure and ground state.", "The gap in r²SCAN is typically 20 to 30% too narrow, by our tests."], "caution": "Some of these results are doubtful; see the notes after them.", "values": {"filled_shells": {"Ba 5p": {"electrons_per_atom": 5.9, "centre_eV": -10.59, "lower_mark_eV": -10.9, "upper_mark_eV": -9.6}, "Sb 5s": {"electrons_per_atom": 0.7, "centre_eV": -6.78, "lower_mark_eV": -7.7, "upper_mark_eV": -6.7}, "Sb 5p": {"electrons_per_atom": 1.1, "centre_eV": -3.49, "lower_mark_eV": -4.2, "upper_mark_eV": -3.3}, "O 2p": {"electrons_per_atom": 5.3, "centre_eV": -1.34, "lower_mark_eV": -4.0, "upper_mark_eV": -0.3}}, "shares_within_0.3_eV_of_the_valence_band_top_percent": {"O 2p": 95, "Ba 5d": 2, "the rest": 3}, "shares_within_0.3_eV_of_the_conduction_band_bottom_percent": {"Ba 5d": 18, "Sb 5s": 13, "O 2p": 12, "the rest": 57}, "shares_of_the_highest_filled_state_percent": {"O 2p": 97, "Ba 5d": 1, "the rest": 2}, "shares_of_the_lowest_empty_state_percent": {"Ba 5d": 16, "Sb 5s": 12, "O 2p": 9, "the rest": 63}}, "structure": {"cell": {"a": 10.283, "c": 11.958}, "sites": [["Na", "6a", 0, 0, 0.25], ["Ba", "18e", 0.3502, 0, 0.25], ["Sb", "6b", 0, 0, 0], ["O", "36f", 0.0176, 0.1677, 0.4012]], "relaxed_in": "r²SCAN", "starting_structure": "a calculated one from the Materials Project"}, "ground_state": {"method": "r²SCAN", "program": "our DFT code", "energy_above_hull_meV_per_atom": 0, "magnetic_order": "none"}, "notes_on_the_results": {"notes": ["The highest energy at which Ba 5p holds most of the states is −10.12 eV, and the next band begins 3.25 eV above that.", "The rest of the states lies in shells that aren't named, such as most elements' outer s, or in no orbital, as between the atoms. At the conduction-band bottom it is so large that the named shells are a poor description. Most metals' empty p shells aren't projected on, so their neighbours' counts and shares take in part of that weight."]}, "run_times": {"this_property": ["Our DFT code, r²SCAN single point with density of states, 2 runs (22 atoms, 4×4×4 k-mesh, 8×8×8 k-mesh for the density of states): 26 to 28 s each on 16 vCPUs (AMD EPYC).", "Of these, the runs added for the analysis of the shells (methods run: r²SCAN) used 7.5 vCPU-minutes.", "Of these, the runs added for the analysis of the band edges (methods run: r²SCAN) used 6.9 vCPU-minutes.", "A calculation may also rest on runs that weren't added for it."]}}